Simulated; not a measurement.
{"formula": "TlBr", "space_group": "Pm-3m", "property": "the optical frequencies, with the atoms that move in each", "method": {"name": "lattice dynamics at Γ, starting from the crystal as relaxed in vdW-DF3-opt2", "program": "VASP 6.6.1", "run_in": "vdW-DF3-opt2", "as_run": ["VASP calculated the vibrations at Γ from displacements in vdW-DF3-opt2, for the relaxed crystal."], "in_general": "The harmonic frequencies at the zone centre of the primitive cell are calculated in the ground state's own method and magnetic order, for a metal or an insulator. They leave out the longitudinal shift, anharmonicity and the rest of the zone, so they can't show that a crystal is stable. Against 15 or more crystals' measurements, r²SCAN's and HSE06's highest frequency was typically 2 or 3% off, more if soft. Our DFT code gives the force constants, or VASP the forces on displaced atoms, from which our own scripts take them. The scripts impose the crystal's symmetry and the acoustic sum rule, and find the modes."}, "notes": ["VASP calculated the vibrations at Γ from displacements in vdW-DF3-opt2, for the relaxed crystal."], "structure": {"cell": {"a": 3.957}, "sites": [["Tl", "1a", 0, 0, 0], ["Br", "1b", 0.5, 0.5, 0.5]], "relaxed_in": "vdW-DF3-opt2", "starting_structure": "a measured one from the Crystallography Open Database"}, "values": {"lowest_optical_vibration_at_Γ_in_cm⁻¹": 44, "highest_vibration_at_Γ_without_the_longitudinal_shift_in_cm⁻¹": 44}, "notes_on_the_results": {"notes": ["Optical vibrations at Γ in cm⁻¹: 44 (×3). Its kinetic energy is 72% Br and 28% Tl. In a polar crystal these are the transverse frequencies.", "Each element's frequency in cm⁻¹, if one of its atoms moved in every primitive cell, all in step, with the other atoms held, as a root mean square over sites and directions: Tl 23 and Br 37. That leaves out the forces between an atom and its own copies, the nearest 4.0 Å away, so an atom that moved alone could be far faster. The root mean square of all the frequencies at Γ, with the three acoustic ones as zero, is 31 cm⁻¹."]}, "run_times": {"this_calculation": ["VASP, vdW-DF3-opt2 forces in one displaced cell for Γ phonons, 2 runs (2 atoms, 256 k-points): 16 to 19 s each on 16 vCPUs (AMD EPYC)."]}}